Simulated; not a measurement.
{"formula": "Co7Pt6", "space_group": "R-3m", "property": "relaxed structure and formation energy", "method": {"name": "r²SCAN", "program": "our DFT code", "known_error": "On magnetic metals in our tests, it missed measured formation enthalpies by 0.08 eV per atom and volumes by 2% on average. Its competing phases and elements may have used any of our builds. Put on one zero, their energies agreed within 0.13 meV per atom in nine of ten, but about one magnetic run in fifty ended in another state."}, "notes": ["A learned potential took the relaxation's first steps, and DFT finished it. No distortion of lower symmetry was looked for, except any that an order of spins or orbitals brings, so the crystal may be unstable against one.", "The values with spin–orbit coupling rest on a further run, with no atom moved and the spins started along c. All the others leave it out. In our tests on six compounds, our DFT code and VASP differed by 0.01 eV per atom on average in the coupling's effect on the formation energy.", "The hull is built from a list of measured and predicted phases of these elements, in the same method. Most of those were relaxed by a learned potential and then loosely by DFT, which in a few left the potential's cell as it was.", "In our tests the cohesive energies of 22 transition metals missed by 0.4 eV per atom on average, and a compound carries its elements' errors in proportion.", "The states at the Fermi level are averaged over about 0.1 eV.", "A label such as Co1 counts that element's sites, in the structure's order.", "The formation energy is relative to ferromagnetic fcc Co (lower in r²SCAN than its usual form) and fcc Pt.", "Our list of phases has no other structure of this formula, so none was compared.", "r²SCAN puts the magnetic metals Cr, Fe and Co too low in energy beside many of their compounds, so one that has been made can seem unstable, most of all where that element is among its competing phases. In our tests, the formation energies of CoSb, Co₂P, Zr₂Co, HfCo₂, FeGe, FeSi and Cr₃Si lay about 0.1 to 0.2 eV per atom above measured ones, but those of Pt's alloys with Cr or Fe (CrPt₃, FePt, FePt₃ and Fe₃Pt) lay about as far below.", "r²SCAN can give a metal moments that are too large, or that the real one lacks, and can choose the wrong order."], "structure": {"cell": {"a": 4.753, "c": 26.028}, "sites": [["Co", "3a", 0, 0, 0], ["Co", "18h", 0.1659, 0.8341, 0.7431], ["Pt", "6c", 0, 0, 0.1644], ["Pt", "6c", 0, 0, 0.347], ["Pt", "6c", 0, 0, 0.4512]], "relaxed_in": "r²SCAN", "before_relaxation": {"source": "a calculated one from the Alexandria database", "space_group": "R-3m", "cell": {"a": 4.779, "c": 26.178}, "sites": [["Co", "3a", 0, 0, 0], ["Co", "18h", 0.1654, 0.8346, 0.7429], ["Pt", "6c", 0, 0, 0.164], ["Pt", "6c", 0, 0, 0.3467], ["Pt", "6c", 0, 0, 0.4507]]}}, "values": {"formation_energy_eV_per_atom": -0.096, "energy_above_hull_meV_per_atom": 39, "cohesive_energy_eV_per_atom": 5.26, "band_gap_eV": 0.0, "states_at_fermi_level_per_eV_per_atom": 0.74, "unenhanced_sommerfeld_coefficient_mJ_per_K2_per_mol_of_atoms": 1.74, "density_g_per_cm3": 15.48, "volume_Å3_per_atom": 13.06, "magnetic_order": "ferromagnetic", "kind_of_order_is_decided_in_this_method": true, "net_moment_μB_per_formula_unit": 16.13, "formation_energy_with_spin_orbit_eV_per_atom": -0.081, "band_gap_with_spin_orbit_eV": 0.0, "states_at_fermi_level_with_spin_orbit_per_eV_per_atom": 0.75, "dimensions_of_bonding": 3, "is_polar": false, "nearest_neighbours_Å": {"Co–Co": 2.37, "Pt–Pt": 2.54, "Co–Pt": 2.61}, "neighbours": {"Co1": "6 Co at 2.42 Å and 6 Pt at 2.77 Å [icosahedron]", "Co2": "5 Co (2 at 2.37, 2 at 2.39 and 1 at 2.42 Å) and 7 Pt at 2.61 to 2.88 Å [icosahedron]", "Pt1": "6 Co (3 at 2.67 and 3 at 2.77 Å) and 9 Pt (3 at 2.75, 3 at 3.00 and 3 at 3.05 Å)", "Pt2": "4 Pt (1 at 2.71 and 3 at 2.83 Å) and 12 Co (3 at 2.71, 3 at 2.77 and 6 at 2.88 Å)", "Pt3": "8 Pt at 2.54 to 3.05 Å and 6 Co at 2.61 Å"}, "lowest_mixture_of_other_formulas": [{"formula": "CoPt2", "space_group": "I4/mmm", "share_of_atoms": 0.508, "formation_energy_eV_per_atom": -0.152, "structure_is_from": "Alexandria"}, {"formula": "Co3Pt", "space_group": "P6_3/mmc", "share_of_atoms": 0.492, "formation_energy_eV_per_atom": -0.117, "structure_is_from": "the Materials Project"}], "energy_above_that_mixture_meV_per_atom": 39}, "run_times": {"relaxation_and_ground_state": ["The learned potential PET-OMat, first guess at the structure, which DFT may not use (13 atoms): 8 s on 4 vCPUs (Intel Xeon).", "Our DFT code, r²SCAN single point, 4 runs (spin-polarised): from 28 s (13 atoms, 50 k-points) to 85 s (13 atoms, 256 k-points, light settings) on 4 vCPUs, summing to 3.9 min.", "Our DFT code, r²SCAN relaxation, 3 runs (spin-polarised): from 43 s (13 atoms, 256 k-points, 5 steps) to 4.3 min (13 atoms, 256 k-points, 6 steps) on 4 vCPUs, summing to 6.2 min.", "Our DFT code, r²SCAN relaxation (52 atoms, 64 k-points, spin-polarised, 6 steps): 8 s on one H100 GPU.", "Our DFT code, r²SCAN single point, 9 runs: from 8 s (13 atoms, 256 k-points, light settings) to 93 s (26 atoms, 128 k-points, spin-polarised, light settings) on 4 vCPUs, summing to 8.8 min.", "Our DFT code, r²SCAN single point, 2 runs (spin-polarised, light settings): 19 s (26 atoms, 128 k-points) and 29 s (13 atoms, 256 k-points) on 16 vCPUs.", "Our DFT code, r²SCAN single point, 2 runs (spin-polarised, light settings): 5 s (52 atoms, 64 k-points) and 6 s (26 atoms, 128 k-points) on one H100 GPU.", "Our DFT code, r²SCAN single point with band energies (13 atoms, 578 k-points, bands at 154 k-points, spin-polarised): 2.7 min on 4 vCPUs (Intel Xeon Platinum 8488C).", "Our DFT code, r²SCAN single point with density of states (13 atoms, 108 k-points, 864-point k-mesh for the density of states, spin-polarised): 44 s on 4 vCPUs (Intel Xeon 6975P-C).", "Our DFT code, r²SCAN+SOC single point with density of states (13 atoms, 108 k-points, 864-point k-mesh for the density of states): 11 min on 4 vCPUs (AMD EPYC 9R45).", "Together these used 2.4 vCPU-hours and 19 s of an H100."]}}